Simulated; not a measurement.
{"material": "amorphous Ti₀.₈Y₀.₂O₁.₉ on GaN", "family": "amorphous insulators on GaN and silicon carbide", "design": {"channel": "GaN", "host": "Ti", "guest": "Y", "share": 0.2, "nitrogen": 0}, "what": "one cell of amorphous Ti₀.₈Y₀.₂O₁.₉", "formula": "Ti32Y8O76", "method": "Quenched from the melt with the learned potential PET-MAD, which also gave the vibrations, and relaxed with its cell in r²SCAN (our DFT code). The gap with vibrations is from one snapshot, so its difference from the gap at rest is noisy. A gap is at Γ. It passes over one filled level for every 20 anions, and up to as many empty ones that are spread over fewer than ten atoms. The number of empty levels that are passed over is 1 in r²SCAN, 1 in HSE06, and in dielectric-dependent PBE0 1 at rest and 2 in the snapshot. So those four gaps may not all end on the same level. With 1 empty level passed over in each, and the same filled ones, the gaps would be 3.38, 4.56, 4.99 and 4.63 eV. Our DFT code is version 0.2.0, and VASP is version 6.6.1, in our patched build r10. PET-MAD gives forces in two ways, as the gradient of its energy and by a quicker direct prediction, which needn't agree with it. This cell was quenched with the gradient, and the glasses in the method's own check against measurements with the direct forces. The optical permittivity is from r²SCAN in VASP.", "check_against_measurements": {"summary": "Barriers for holes were compared with 18 photoemission values from three groups, mostly of simple oxides on GaN. A change of insulator within one group's values was 0.63 eV off, against 1.03 eV for predicting no change, but among the metal oxides alone it was hardly better than predicting no change. Barriers for electrons failed the same check (1.6 eV off, no better than no change), and oxynitrides, the interface's own dipole and the other properties are unchecked.", "properties": {"barrier for holes": {"bar": "missed, with an error in a change of 0.63 eV, where 0.5 was allowed and predicting no change gives 1.03", "least_change_taken_as_resolved": "0.65 eV"}}, "failed": {"barrier for electrons": "an error in a change of 1.63 eV, against a bar of 0.50 and 1.60 for predicting no change"}}, "known_limit": "Against 12 measured cases on GaN and SiC, ten of this method's conduction edges were within about 0.8 eV, as often high as low. MgO's was about 3 eV too low, and that of an oxide of Al and Ti 1.5 eV too high. So a change in the barrier for electrons between insulators was no better than predicting none.", "caveats": ["By our own rule, a cell is partly crystallised if its cations' strongest Bragg peak is over half a perfect crystal's. Glassy ones have 0.15 to 0.4 of it, and some lie between.", "The hybrid's gaps of these glasses can miss those of real films by about 2 eV either way. Silica's is 9.9 eV against a measured 8.9 (Afanas'ev and Stesmans, 2000), and MgO's barriers on GaN are 2.3 eV for holes and 0.1 for electrons, against a measured 1.2 and 2.8 (Supardan and colleagues, 2019)."], "quench_ps": 14.7, "partly_crystallised": false, "density_g_cm3": 3.895, "optical_permittivity_zz": 4.655, "gap_ev": {"r2scan": 3.38, "hse06": 4.562, "dielectric_dependent_pbe0": 4.991, "dielectric_dependent_pbe0_with_vibrations": 4.824}, "cations": {"Ti": {"anions_around": 5.438, "median_bond_angstrom": 1.91}, "Y": {"anions_around": 7.625, "median_bond_angstrom": 2.368}}, "largest_force_left_ev_angstrom": 0.042, "structure_from_learned_potential": {"lattice_angstrom": [[11.457, 0.0, 0.0], [0.0, 11.457, 0.0], [0.0, 0.0, 11.457]], "sites_fractional": [["O", 0.323, 0.8233, 0.8977], ["O", 0.8955, 0.3295, 0.6869], ["O", 0.4425, 0.2821, 0.5729], ["O", 0.2296, 0.5586, 0.5204], ["Ti", 0.5999, 0.2498, 0.5712], ["O", 0.4865, 0.0013, 0.7656], ["O", 0.9836, 0.0235, 0.301], ["Ti", 0.9085, 0.6082, 0.3593], ["Y", 0.8858, 0.503, 0.8071], ["Ti", 0.0246, 0.8795, 0.3497], ["O", 0.9832, 0.9365, 0.5209], ["Ti", 0.9251, 0.7886, 0.8869], ["Ti", 0.2671, 0.055, 0.1444], ["O", 0.229, 0.0149, 0.8225], ["Ti", 0.1439, 0.0848, 0.6918], ["O", 0.3993, 0.2758, 0.8431], ["Ti", 0.6988, 0.5117, 0.5119], ["Y", 0.3857, 0.1794, 0.3912], ["Ti", 0.143, 0.6172, 0.6504], ["Ti", 0.002, 0.5916, 0.1144], ["O", 0.0615, 0.4963, 0.7169], ["O", 0.0518, 0.3554, 0.4816], ["O", 0.8014, 0.1083, 0.8204], ["O", 0.2747, 0.4117, 0.6779], ["Ti", 0.4016, 0.6588, 0.8286], ["Ti", 0.9165, 0.2242, 0.8421], ["O", 0.3551, 0.793, 0.5366], ["O", 0.3889, 0.0126, 0.4848], ["O", 0.5191, 0.7663, 0.8118], ["O", 0.7985, 0.3394, 0.8852], ["O", 0.1706, 0.6426, 0.0908], ["Ti", 0.8939, 0.3343, 0.5313], ["O", 0.6528, 0.123, 0.6534], ["O", 0.0454, 0.7967, 0.2022], ["O", 0.1058, 0.9943, 0.0979], ["O", 0.4596, 0.529, 0.7612], ["Y", 0.555, 0.9709, 0.5642], ["Ti", 0.7421, 0.8076, 0.4367], ["O", 0.2666, 0.6899, 0.7375], ["O", 0.0594, 0.7285, 0.7544], ["O", 0.6951, 0.9213, 0.7183], ["O", 0.1665, 0.905, 0.6539], ["O", 0.9276, 0.8958, 0.7562], ["O", 0.6491, 0.4954, 0.2131], ["O", 0.2937, 0.5294, 0.3161], ["Ti", 0.6508, 0.663, 0.232], ["O", 0.5125, 0.6828, 0.2864], ["O", 0.0226, 0.2214, 0.194], ["O", 0.8679, 0.6147, 0.2064], ["O", 0.4008, 0.046, 0.9839], ["O", 0.4095, 0.451, 0.1144], ["O", 0.6038, 0.9951, 0.1777], ["Y", 0.8444, 0.0371, 0.6238], ["Ti", 0.9771, 0.8105, 0.6212], ["O", 0.9627, 0.6309, 0.9709], ["O", 0.9805, 0.4354, 0.0934], ["Y", 0.4114, 0.6375, 0.4407], ["O", 0.5784, 0.1494, 0.4372], ["O", 0.055, 0.5456, 0.3191], ["O", 0.6492, 0.7369, 0.083], ["O", 0.4124, 0.1362, 0.1841], ["Ti", 0.4599, 0.9127, 0.8891], ["Ti", 0.2996, 0.1517, 0.8928], ["O", 0.1837, 0.1075, 0.5413], ["Ti", 0.7137, 0.8759, 0.102], ["O", 0.7302, 0.6359, 0.394], ["O", 0.5448, 0.5293, 0.5149], ["O", 0.6052, 0.7873, 0.5218], ["O", 0.0303, 0.3468, 0.8875], ["O", 0.6254, 0.2263, 0.1655], ["O", 0.2311, 0.4706, 0.9021], ["O", 0.7453, 0.5458, 0.6579], ["O", 0.0934, 0.8319, 0.9403], ["O", 0.5957, 0.3366, 0.7266], ["Ti", 0.1561, 0.8258, 0.0952], ["Ti", 0.6388, 0.3117, 0.8827], ["Ti", 0.1648, 0.3858, 0.7875], ["Ti", 0.9712, 0.0774, 0.1293], ["O", 0.1986, 0.3922, 0.1251], ["O", 0.7136, 0.3452, 0.508], ["Ti", 0.5615, 0.3851, 0.1576], ["Y", 0.0785, 0.1781, 0.388], ["O", 0.2275, 0.0939, 0.289], ["Ti", 0.1577, 0.4656, 0.4136], ["O", 0.2197, 0.1857, 0.022], ["Ti", 0.2807, 0.5316, 0.0384], ["O", 0.6114, 0.9432, 0.955], ["O", 0.1761, 0.8677, 0.3914], ["O", 0.0427, 0.6783, 0.5452], ["Ti", 0.0684, 0.3109, 0.0619], ["Y", 0.6769, 0.7245, 0.7048], ["O", 0.7319, 0.9714, 0.4583], ["Ti", 0.4261, 0.3733, 0.7176], ["O", 0.5913, 0.4024, 0.9946], ["O", 0.9681, 0.1695, 0.9875], ["O", 0.1939, 0.2203, 0.7745], ["O", 0.4626, 0.3391, 0.294], ["O", 0.8689, 0.4835, 0.4576], ["O", 0.6035, 0.1646, 0.9327], ["O", 0.8187, 0.6871, 0.8226], ["Ti", 0.5395, 0.1061, 0.0888], ["O", 0.8851, 0.1849, 0.4714], ["O", 0.9951, 0.1274, 0.7182], ["O", 0.2317, 0.3174, 0.3608], ["Ti", 0.6589, 0.0382, 0.8199], ["Ti", 0.3222, 0.3961, 0.2426], ["Ti", 0.2647, 0.9137, 0.5134], ["O", 0.3895, 0.6272, 0.9816], ["O", 0.9095, 0.7696, 0.3831], ["O", 0.8231, 0.7781, 0.5833], ["Y", 0.7207, 0.0959, 0.3055], ["O", 0.2901, 0.8942, 0.1445], ["O", 0.7225, 0.8249, 0.266], ["O", 0.8205, 0.0366, 0.1474], ["O", 0.8438, 0.8585, 0.0013], ["Ti", 0.1897, 0.8363, 0.8077]]}, "structure_after_r2scan": {"lattice_angstrom": [[11.624, -0.487, -0.167], [-0.487, 11.48, 0.033], [-0.167, 0.033, 11.072]], "sites_fractional": [["O", 0.31, 0.8204, 0.9157], ["O", 0.888, 0.3415, 0.6842], ["O", 0.4463, 0.277, 0.5734], ["O", 0.2208, 0.5663, 0.5192], ["Ti", 0.5999, 0.2449, 0.5734], ["O", 0.4837, 0.9912, 0.7614], ["O", 0.9664, 0.0223, 0.3081], ["Ti", 0.9233, 0.6273, 0.3779], ["Y", 0.8946, 0.5164, 0.8053], ["Ti", 0.0368, 0.8862, 0.29], ["O", 0.0056, 0.9863, 0.5609], ["Ti", 0.9246, 0.7952, 0.8985], ["Ti", 0.2567, 0.0499, 0.1615], ["O", 0.2214, 0.0068, 0.8079], ["Ti", 0.1208, 0.0761, 0.6815], ["O", 0.3976, 0.266, 0.8445], ["Ti", 0.7041, 0.513, 0.5063], ["Y", 0.3727, 0.1796, 0.4061], ["Ti", 0.1306, 0.6247, 0.6397], ["Ti", 0.9959, 0.5957, 0.1272], ["O", 0.0709, 0.4931, 0.7081], ["O", 0.0446, 0.3595, 0.476], ["O", 0.8002, 0.1107, 0.8262], ["O", 0.2767, 0.3842, 0.6638], ["Ti", 0.3936, 0.6418, 0.8172], ["Ti", 0.9187, 0.2351, 0.8359], ["O", 0.374, 0.7899, 0.5172], ["O", 0.3753, 0.0142, 0.5042], ["O", 0.5015, 0.7633, 0.7945], ["O", 0.8062, 0.3484, 0.8898], ["O", 0.1893, 0.6287, 0.0777], ["Ti", 0.8888, 0.3392, 0.5234], ["O", 0.6486, 0.1198, 0.6592], ["O", 0.0572, 0.7591, 0.1774], ["O", 0.0821, 0.9776, 0.1328], ["O", 0.463, 0.5272, 0.7467], ["Y", 0.5467, 0.959, 0.5599], ["Ti", 0.7469, 0.8189, 0.4335], ["O", 0.2579, 0.6924, 0.7356], ["O", 0.0483, 0.7254, 0.748], ["O", 0.6901, 0.9179, 0.7232], ["O", 0.1705, 0.8815, 0.6361], ["O", 0.9497, 0.9045, 0.7663], ["O", 0.6548, 0.4897, 0.2295], ["O", 0.299, 0.53, 0.3105], ["Ti", 0.6684, 0.6597, 0.2245], ["O", 0.5311, 0.6758, 0.275], ["O", 0.0194, 0.2205, 0.2023], ["O", 0.8694, 0.6199, 0.2141], ["O", 0.4048, 0.0389, 0.9792], ["O", 0.4134, 0.4429, 0.1105], ["O", 0.5986, 0.9918, 0.1827], ["Y", 0.8379, 0.0319, 0.6325], ["Ti", 0.988, 0.8295, 0.6174], ["O", 0.9614, 0.6324, 0.9728], ["O", 0.9747, 0.4341, 0.1082], ["Y", 0.4325, 0.636, 0.4317], ["O", 0.5684, 0.1431, 0.4409], ["O", 0.0567, 0.5564, 0.3179], ["O", 0.6638, 0.7326, 0.0747], ["O", 0.4073, 0.1159, 0.2027], ["Ti", 0.4557, 0.9047, 0.8909], ["Ti", 0.2929, 0.1414, 0.8936], ["O", 0.19, 0.1399, 0.5583], ["Ti", 0.7143, 0.8851, 0.0994], ["O", 0.7479, 0.6476, 0.4013], ["O", 0.5537, 0.5258, 0.5096], ["O", 0.6085, 0.7807, 0.5148], ["O", 0.0357, 0.3597, 0.8896], ["O", 0.616, 0.2279, 0.1775], ["O", 0.2585, 0.4797, 0.8774], ["O", 0.7531, 0.555, 0.6555], ["O", 0.0956, 0.8328, 0.9417], ["O", 0.5967, 0.3361, 0.733], ["Ti", 0.1821, 0.7914, 0.0782], ["Ti", 0.6496, 0.3105, 0.8911], ["Ti", 0.1705, 0.3785, 0.7769], ["Ti", 0.9623, 0.078, 0.1315], ["O", 0.2008, 0.3872, 0.1109], ["O", 0.7104, 0.3448, 0.5017], ["Ti", 0.5598, 0.3812, 0.1646], ["Y", 0.0662, 0.1737, 0.4007], ["O", 0.214, 0.0936, 0.3065], ["Ti", 0.1558, 0.4685, 0.4046], ["O", 0.2267, 0.1585, 0.0362], ["Ti", 0.2967, 0.5253, 0.0307], ["O", 0.6069, 0.9334, 0.9561], ["O", 0.164, 0.8669, 0.3818], ["O", 0.0201, 0.6804, 0.5327], ["Ti", 0.0547, 0.3191, 0.0661], ["Y", 0.67, 0.722, 0.7062], ["O", 0.7246, 0.9777, 0.4588], ["Ti", 0.4294, 0.3643, 0.7169], ["O", 0.5973, 0.4004, 0.9995], ["O", 0.971, 0.1733, 0.9871], ["O", 0.1801, 0.2134, 0.7967], ["O", 0.4531, 0.3363, 0.2998], ["O", 0.8706, 0.4891, 0.4538], ["O", 0.6086, 0.1594, 0.9398], ["O", 0.8139, 0.697, 0.8284], ["Ti", 0.5298, 0.0984, 0.0985], ["O", 0.8676, 0.1896, 0.4597], ["O", 0.9857, 0.1534, 0.7111], ["O", 0.2216, 0.3194, 0.3594], ["Ti", 0.6549, 0.0402, 0.8216], ["Ti", 0.3194, 0.3921, 0.2437], ["Ti", 0.2696, 0.8917, 0.5044], ["O", 0.4072, 0.6313, 0.9802], ["O", 0.9243, 0.7979, 0.3748], ["O", 0.8298, 0.8109, 0.585], ["Y", 0.722, 0.1145, 0.3142], ["O", 0.2849, 0.8907, 0.1544], ["O", 0.7307, 0.8295, 0.2617], ["O", 0.8076, 0.048, 0.1467], ["O", 0.8515, 0.8734, 0.0109], ["Ti", 0.1881, 0.8333, 0.8067]]}, "run_times": ["r²SCAN and HSE06 on the channel's crystal in our DFT code (4 atoms): 11 s on 16 vCPUs (Intel Xeon).", "melt and quench of the insulator on the channel with PET-MAD, 10 runs (293 atoms): 1,028 to 1,683 s each on 16 vCPUs (AMD EPYC).", "r²SCAN relaxation of the stack in our DFT code, 10 runs (383 atoms): 350 to 833 s each on 16 vCPUs (AMD EPYC).", "melt, quench and vibrations of the glass with PET-MAD, on its energy's gradient, 6 runs (116 atoms): 3,520 to 4,761 s each on 4 vCPUs (AMD EPYC).", "r²SCAN relaxation of the glass in our DFT code, 6 runs (116 atoms): 169 to 1,050 s each on 16 vCPUs (AMD EPYC, Intel Xeon).", "levels of the glass in our DFT code, once with HSE06 and twice with dielectric-dependent PBE0, 6 runs (116 atoms): 367 to 795 s each on 16 vCPUs (AMD EPYC, Intel Xeon)."]}